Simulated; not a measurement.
{"film": "amorphous In–Ga–Zn oxide (In:Ga:Zn = 3:1:2)", "defect": "an oxygen vacancy", "series": "Oxygen vacancies in amorphous In–Ga–Zn oxide (In:Ga:Zn = 3:1:2), from site to site", "method": "Plane-wave PAW DFT in our DFT code, at the one k-point (¼, ¼, ¼) and at the film's own fixed lattice. r²SCAN found the structures, with the middle of a smooth cutoff at 330 eV in the searches and then at 540 eV. HSE06, DD-PBE0 and HISS are single points at those structures, at 510 eV. DD-PBE0 has 1/ε∞ = 0.26 of exact exchange, by the film's calculated ε∞, and HISS is a double range-separated hybrid. An even number of electrons was relaxed without spin, and then tested for a lower magnetic state in r²SCAN, but in the hybrids only at saddles with a narrow gap. \"HSE06, relaxed\" is no single point, but has each structure converged again in HSE06. At each charge DFT relaxed starting structures about the site, and for a full shell that stayed there a learned potential proposed more. The lowest form at the site was taken, which needn't be the lowest in the cell. Where hops were searched, it then settled, step by step, into any lower minimum that it reaches with its electrons kept, either over less than 0.2 eV or, if that minimum is no hop away, by a way no higher than its lowest hop. Values are for the settled form unless they say otherwise. A vacancy lies at that O site of the perfect film which is left over when all O are matched to those by the least movement, so it can move while trapped electrons stay on some of the same metals. An ionised one often settles at another site, and its main level then includes that move. Annealing, which wasn't done, would let an ionised one find lower sites and the glass close up further about it, and so raise its levels. A formation energy has the Fermi level at the conduction edge, counts O from ½O₂ and H from ½H₂ at rest, and has Kumagai and Oba's correction for a charge's images. A level (q/q′) is the Fermi level at which those charges tie. Levels are counted from the same method's conduction edge in the perfect cell, with its atoms at rest, so a negative one is in the gap and a positive one in the band. That edge is at Γ, from a 2×2×2 mesh. Electrons that spread over more than a quarter of the atoms are the band's, and give no value. Atoms' shares and charges, lengths and harmonic wavenumbers are r²SCAN's. A free energy adds the ideal gas and three modes for each atom that comes or goes, and no other change in the film's vibrations or edges. To see whether the glass itself had relaxed, each full shell's form was undone, with any missing O put back in the best of up to 25 holes. A form one hop away wasn't, and may include such a gain. It's the end of one of the lowest few hops, and others may end lower. In, Ga and Zn count as bonded to O within 2.65, 2.35 and 2.5 Å, and to H within 2.45, 2.2 and 2.25. A bond to O is broken or made if it passes that by 0.15 Å on both sides. Coordinates are in Å from the O, the vacant site, the H or the middle of two H.", "film's_making": "The film is modelled by 7 cubic, periodic and stoichiometric cells of 168 atoms, with no surface and no hydrogen of their own. A learned potential cooled each from a melt, at 10 K/ps from 1,900 to 700 K, at no pressure. 1 more of this film's cells was dropped for beginning to crystallise. r²SCAN relaxed the cells to zero pressure, though a cube keeps a shear stress of about 1 GPa, and aged them: it put a vacancy (neutral, and +2) or a proton at each O, or a hydride beside each metal atom, relaxed, undid that and relaxed again, and kept any form that was over 0.04 eV lower with no O–O or metal–metal bond. A wider search can still find lower ones. A sputtered or ALD film isn't made so, and its structure may differ.", "known_errors": "At 34 sites r²SCAN's search was repeated with twice the effort and another seed. Of their 60 forms, 49 kept their energy within 0.05 eV. Seven came out lower, by up to 0.4 eV (about 30% of r²SCAN's gap), and four higher, by up to 0.75. Forms in five compositions were relaxed again in cells eight times as large, in r²SCAN at the lower cutoff and with no new search. Some bare vacancies then gave their electrons to the band, and fell by 0.4 to 1.5 eV (30% of r²SCAN's gap or more), so the small cell can hold forms that a film wouldn't. They were all three neutral ones whose filled level lay within 0.3 eV of the conduction edge, three of 13 from there to 0.7, and seven of nine at +1 within 0.6, but none of 13 deeper forms. With electrons kept at the defect, 39 levels moved by 0.05 eV (root mean square; 4% of that gap), and 81 formation energies by 0.06, but 20 others, in which more than five atoms move over 0.5 Å, by 0.18 (15%). At the same structures, 16 r²SCAN levels differed in VASP by 0.04 eV, and 40 formation energies by 0.07 (root mean squares; 3 and 5% of the gap). From each method's conduction edge, 29 levels lay on average 0.57 eV higher in r²SCAN than in the RPA with G₀W₀'s edge, and 0.40 higher in HSE06 (19 and 14% of G₀W₀'s gap). DD-PBE0's and HISS's differed from the RPA's by 2 and 5% of it (root mean squares), though their gaps are 17% wider. Where the ionised vacancy barely stays at its site, how far it settles depends on the search. ", "lab_check": "We found no measured thermodynamic level or formation energy of this defect in an amorphous film, so those and their trends with composition are unchecked. In crystalline ZnO, each method makes the vacancy deep, with no stable +1 charge, as is observed. Its filled level's depth there was 32% (1.0 eV) less than its absorption peak's energy in HSE06, which misses our bar of 0.8 eV, and 9 to 11% less in DD-PBE0 and HISS. With no bar set, 53 neutral vacancies' filled levels in amorphous InGaZnO₄ were compared with the mean optical depths of states in two sorts of transistor, which were put down to vacancies only by comparison with DFT. On average HSE06's were 17 and 31% too shallow, DD-PBE0's 36 and 13% too deep, and HISS's within 15%. HSE06's gap of amorphous InGaZnO₄ is 21% under measured ones, and DD-PBE0's and HISS's are 8 to 9% over.", "cell": {"atoms": "In36 Ga12 Zn24 O96", "side_Å": 12.89, "film's_density_g/cm³": 6.19}, "site": "cell 7, site 76 (In2GaZn), an O that was chosen at random, apart from its cell's others", "that_O_in_the_perfect_film": {"its_metals_(and_how_many_O_each_has)": "Ga at 1.82 Å (4 O), Zn at 2.05 Å (4 O), In at 2.20 Å (6 O), In at 2.50 Å (6 O)", "Bader_charge_e": -1.3, "electron's_potential_energy_over_the_mean_at_O_eV": -0.08, "atoms_within_3.5_Å_xyz": "O 0.00 0.00 0.00; Ga 0.43 -1.05 1.43; Zn 1.37 1.53 -0.05; In -1.81 1.25 0.04; In -0.55 -0.36 -2.42; O -0.20 2.63 -0.27; O -0.78 -2.58 -1.15; O -2.42 0.12 -1.66; O 2.29 1.06 -1.63; O 2.21 -1.55 1.36; O -0.89 -2.35 1.77; O 0.63 -0.23 3.07; O -1.28 2.04 2.13; O -0.35 1.77 -2.97"}, "cell's_gap_eV": {"r²SCAN": 1.17, "HSE06": 2.23, "DD-PBE0": 3.02, "HISS": 3.18, "HSE06, relaxed": 2.19}, "calculated_static_permittivity_in_the_correction": 13.9, "charges": [{"charge": "+2", "starting_structures": "27, of which 4 went to another place or bonding", "has_settled_at_another_O_site": {"its_metals_(and_how_many_O_each_has)": "Zn at 1.94 Å (4 O), In at 2.07 Å (6 O), In at 2.13 Å (6 O)", "Bader_charge_e": -1.27, "electron's_potential_energy_over_the_mean_at_O_eV": 0.43}, "from_the_chosen_site_Å": 2.94, "film's_change": {"furthest_move": "O by 2.37 Å", "move_over_0.5_Å": "7 O, 1 Zn and 1 In", "bonds_broken": "1 In–O and 3 Zn–O", "bonds_made": "2 In–O, 1 Ga–O and 3 Zn–O"}, "atoms_within_3.5_Å_xyz": "Zn -1.40 -1.43 0.79; In 0.66 1.21 1.81; O 1.88 -0.42 1.38; In 2.29 -0.22 -0.76; O -1.17 0.29 2.16; O -1.71 0.55 -1.81; O -0.26 2.60 0.45; O -0.81 -2.34 -1.00; Zn -0.71 -0.95 -2.46; O 1.79 1.79 -1.37; O 1.17 -0.45 -2.65; In -0.69 2.37 -1.66; O -3.19 -0.75 0.65", "formation_energy_eV": {"r²SCAN": 2.36, "HSE06": 2.44, "DD-PBE0": 3.14, "HISS": 3.39, "HSE06, relaxed": 2.59}, "of_which_the_images'_correction_in_r²SCAN_eV": 0.36, "a_lower_form_one_hop_away": {"hop": "the vacancy moves", "barrier_in_r²SCAN_eV": 0.84, "formation_energy_eV": {"r²SCAN": 1.74, "HSE06": 1.83, "DD-PBE0": 2.53, "HISS": 2.76, "HSE06, relaxed": 1.94}}, "formation_energy_at_the_chosen_site,_before_it_settles_eV": {"r²SCAN": 3.07, "HSE06": 3.13, "DD-PBE0": 3.82, "HISS": 4.0, "HSE06, relaxed": 3.27}}, {"charge": "+1", "starting_structures": "7, of which 1 gave electrons to the conduction band", "trapped_electrons": {"of_the_highest_filled_level": "Ga with 3 O has 35% (and gains 0.52 e)"}, "film's_change": {"furthest_move": "O by 1.26 Å", "move_over_0.5_Å": "7 O, 1 Zn and 1 In", "bonds_broken": "1 In–O and 2 Zn–O", "bonds_made": "3 In–O and 3 Zn–O"}, "trapped_electrons'_Kohn–Sham_level_eV": {"r²SCAN": -0.27, "HSE06": -0.72, "DD-PBE0": -1.44, "HISS": -1.27, "HSE06, relaxed": -0.8}, "formation_energy_eV": {"r²SCAN": 3.3, "HSE06": 3.24, "DD-PBE0": 3.59, "HISS": 3.79, "HSE06, relaxed": 3.34}, "of_which_the_images'_correction_in_r²SCAN_eV": 0.07}, {"charge": "0", "starting_structures": "35", "trapped_electrons": {"of_the_highest_filled_level": "Ga with 3 O has 22% (and gains 0.68 e), In with 4 O has 16% (and gains 0.50 e)", "closest_of_those_metals": "Ga–In at 2.64 Å, against 3.50 in the perfect film"}, "film's_change": {"furthest_move": "O by 1.08 Å", "move_over_0.5_Å": "3 O, 1 In and 1 Zn", "bonds_broken": "4 In–O and 1 Zn–O", "bonds_made": "2 Zn–O"}, "atoms_within_3.5_Å_xyz": "In -1.47 0.69 0.49; Ga 0.31 -0.96 1.52; O -0.31 2.35 -0.17; O -2.23 0.02 -1.38; In -0.64 -0.38 -2.59; Zn 1.61 2.16 -0.36; O -0.74 -2.56 -1.09; O 2.11 -1.48 1.32; O 2.33 0.89 -1.59; O -0.82 -2.53 1.93; O 0.62 -0.30 3.25; O -1.27 2.10 2.29", "trapped_electrons'_Kohn–Sham_level_eV": {"r²SCAN": -0.61, "HSE06": -1.24, "DD-PBE0": -1.98, "HISS": -1.84, "HSE06, relaxed": -1.3}, "formation_energy_eV": {"r²SCAN": 3.42, "HSE06": 3.06, "DD-PBE0": 3.08, "HISS": 3.33, "HSE06, relaxed": 3.08}, "a_lower_form_one_hop_away": {"hop": "the vacancy moves", "barrier_in_r²SCAN_eV": 1.51, "formation_energy_eV": {"r²SCAN": 2.91, "HSE06": 2.66, "DD-PBE0": 2.7, "HISS": 3.08}}}], "level_(+2/0)_from_the_conduction_edge_eV": {"r²SCAN": 0.53, "HSE06": 0.31, "DD-PBE0": -0.03, "HISS": -0.03, "HSE06, relaxed": 0.24}, "that_level_with_the_lower_forms_one_hop_away_eV": {"r²SCAN": 0.59, "HSE06": 0.41, "DD-PBE0": 0.09, "HISS": 0.16}, "stable_charge_at_the_conduction_edge,_before_any_hop": {"r²SCAN": "+2", "HSE06": "+2", "DD-PBE0": "0", "HISS": "0", "HSE06, relaxed": "+2"}, "those_methods_agree_on_it": false, "levels_with_every_charge_at_the_chosen_site_eV": {"(+2/0)": {"r²SCAN": 0.18, "HSE06": -0.03, "DD-PBE0": -0.37, "HISS": -0.34, "HSE06, relaxed": -0.1}, "(+2/+1)": {"r²SCAN": 0.23, "HSE06": 0.11, "DD-PBE0": -0.22, "HISS": -0.21, "HSE06, relaxed": 0.06}, "(+1/0)": {"r²SCAN": 0.12, "HSE06": -0.17, "DD-PBE0": -0.51, "HISS": -0.47, "HSE06, relaxed": -0.26}}, "correlation_energy_U_there,_the_second_electron's_level_less_the_first's_eV": {"r²SCAN": -0.11, "HSE06": -0.28, "DD-PBE0": -0.29, "HISS": -0.25, "HSE06, relaxed": -0.32}, "notes": ["At charge +2, the film doesn't go back once the defect is undone, but in r²SCAN stays 0.24 eV over where it began.", "At charge +1, in r²SCAN, the highest filled level lies over the conduction edge or within 0.6 eV of it, so in a larger cell the band may take its electrons.", "In DD-PBE0 and HISS, the other charge is the stable one after that hop."], "note_on_the_runs": "A run of rough relaxations has up to four, with the time of all and the steps of the longest.", "run_times": ["rough r²SCAN relaxations of a search, in our DFT code, 41 runs (167 to 168 atoms): 68 to 606 s each on 8 vCPUs (AMD EPYC, Intel Xeon).", "relaxations with a learned potential, and not DFT, 2 runs (167 atoms): 6 to 8 s each on one shared H100.", "r²SCAN relaxation and single point, in our DFT code, 5 runs (167 to 168 atoms): 221 to 445 s each on 8 vCPUs (AMD EPYC).", "single points in HSE06, DD-PBE0, HISS, with the search for lower states, in our DFT code, 5 runs (167 to 168 atoms): 37 to 122 s each on one H200.", "HSE06 relaxation and single point, in our DFT code, 5 runs (167 to 168 atoms): 21 to 60 s each on one H200.", "rough r²SCAN relaxations of a search, in our DFT code, 4 runs (167 atoms): 218 to 339 s each on 4 vCPUs (AMD EPYC).", "the molecule O₂ in each method, in our DFT code (2 atoms): 46 s on one H200.", "r²SCAN force constants by finite differences, in our DFT code (168 atoms): 232 s on 8 vCPUs (AMD EPYC).", "r²SCAN relaxation and single point, in our DFT code (168 atoms): 12 s on one H200.", "single points in r²SCAN, HSE06, DD-PBE0, HISS, with the search for lower states, in our DFT code (168 atoms): 132 s on one H200.", "single points in HSE06, with the search for lower states, in our DFT code (168 atoms): 43 s on one H200."]}